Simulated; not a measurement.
{"formula": "KAg2Cd2F7", "space_group": "Imm2", "property": "band gap", "method": {"name": "HSE06, without phonons or spin–orbit coupling, but for the values that name the coupling", "program": "dft", "known_error": "In our tests on 80 compounds of Cu or Ag, HSE06 missed the measured gap by 0.35 eV on average, and was usually too narrow."}, "notes": ["Coordinates of k are in the reciprocal axes of the conventional cell."], "structure": {"cell": {"a": 4.351, "b": 20.219, "c": 4.603}, "sites": [["K", "2a", 0, 0, 0], ["Ag", "4d", 0, 0.2735, 0.4551], ["Cd", "4d", 0, 0.3932, 0.9559], ["F", "2b", 0, 0.5, 0.9085], ["F", "4d", 0, 0.1044, 0.4477], ["F", "4d", 0, 0.2811, 0.955], ["F", "4d", 0, 0.3945, 0.4513]], "relaxed_in": "r²SCAN", "starting_structure": "a calculated one from the Alexandria database"}, "values": {"band_gap_eV": 2.62, "gap_type": "indirect", "valence_top_at": "zone-boundary point k = (0.5, 0, 0.5)", "conduction_bottom_at": "Γ", "least_direct_gap_eV": 3.65, "least_direct_gap_at": "Γ", "band_gap_with_spin_orbit_eV": 2.58}, "ground_state": {"method": "r²SCAN", "program": "dft", "energy_above_hull_meV_per_atom": 76, "band_gap_eV": 1.19, "magnetic_order": "none"}, "notes_on_the_results": {"notes": ["The gap with spin–orbit coupling is HSE06's, less the 0.04 eV that the coupling takes from the gap in r²SCAN on this structure."]}, "run_times": {"this_property": ["HSE06 single point with band energies (12 atoms, 72 k-points, bands at 1 k-point): 43 s on 16 vCPUs (Intel Xeon).", "r²SCAN+SOC single point with band energies (12 atoms, 48 k-points, with a search for the band edges over many further k-points): 63 s on 16 vCPUs (Intel Xeon).", "Together these used 28 vCPU-minutes.", "Of these, the runs added for a study of the band edges with spin–orbit coupling (methods run: r²SCAN+SOC) used 17 vCPU-minutes.", "A calculation may also rest on runs that weren't added for it."]}}